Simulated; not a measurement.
{"formula": "V5W4Fe", "space_group": "P4/mmm", "property": "Bader charges", "method": {"name": "r²SCAN, with Bader's analysis of the density", "program": "our DFT code", "known_error": "In our tests on over 100 crystals, our DFT code's and VASP's mean charges of an element differed by 0.01 e in the median, and by about 0.3 e at most, in perchlorates, where our DFT code's match a calculation with all the electrons."}, "notes": ["Sites are numbered by element in the order of the structure's list, and are given only where an element's atoms differ by 0.05 e or more.", "A Bader charge is not an oxidation state: in a salt it's usually smaller, and in an alloy it also counts how the atoms share the space.", "Our own script averages the atoms' charges, and gives any maximum of the density on a bond between two like atoms of a non-metal or metalloid to those atoms.", "Electrons between the atoms, as in an electride, count as an atom's unless the density has a maximum there.", "The values leave out spin–orbit coupling.", "The remaining notes are on the crystal's structure and ground state.", "r²SCAN puts the magnetic metals Cr, Fe and Co too low in energy beside many of their compounds, so one that has been made can seem unstable, most of all where that element is among its competing phases.", "r²SCAN can give a metal moments that are too large, or that the real one lacks, and can choose the wrong order."], "caution": "The crystal's structure or ground state is in some doubt; see the notes after the results.", "structure": {"cell": {"a": 3.048, "c": 15.18}, "sites": [["V", "1a", 0, 0, 0], ["V", "2g", 0, 0, 0.2037], ["V", "2g", 0, 0, 0.4052], ["W", "2h", 0.5, 0.5, 0.1015], ["W", "2h", 0.5, 0.5, 0.3047], ["Fe", "1d", 0.5, 0.5, 0.5]], "relaxed_in": "r²SCAN", "starting_structure": "a calculated one from the Alexandria database"}, "values": {"mean_charges_e": {"V": 0.75, "W": -0.75, "Fe": -0.72}, "charges_of_unlike_sites_e": {"W1": -0.72, "W2": -0.78}, "mean_basin_volumes_Å3": {"V": 10.3, "W": 18.6, "Fe": 15.0}}, "ground_state": {"method": "r²SCAN", "program": "our DFT code", "energy_above_hull_meV_per_atom": 21, "magnetic_order": "ferrimagnetic", "kind_of_order_is_decided_in_this_method": false}, "notes_on_the_results": {"notes": ["The remaining notes are on the crystal's structure and ground state.", "The magnetic order is undecided, since the lowest states are too close to rank with confidence."]}, "run_times": {"this_property": ["Our DFT code, r²SCAN single point with Bader charges (10 atoms, 676 k-points, spin-polarised): 30 s on 16 vCPUs (AMD EPYC)."]}}